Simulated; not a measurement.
{"material": "amorphous SiO₂/largely crystalline HfO₂ with an oxide layer of 50% Pr and 50% Zr", "family": "dipole layers between amorphous silica and largely crystalline hafnia", "design": {"dopant": "Zr", "codopant": "Pr", "share": 50}, "added_cations_1e14_per_cm2": {"Pr": 3.63, "Zr": 3.63}, "method": "Learned potentials made this structure. NEP89 quenched the two films, and PET-MAD relaxed them, and then, with every mass set to 25 u, melted the middle of the stack at 5000 K, held it at 3200 K for 4.5 ps, cooled it to 1400 K in 9 ps and then to 100 K, and relaxed it. r²SCAN in our DFT code at 500 eV (PAW, Γ point, dipole correction) then relaxed it for up to 12 steps, towards 0.12 eV/Å. Atoms tagged 0 stayed where the potentials put them, and those tagged 2 moved as one body. The undoped stacks' and crystalline oxides' values were calculated beforehand in our DFT code, with the same PAW files. A threshold shift is the vacuum step of a blank, which is the same stack with a layer of HfO₂, less this stack's. The learned potential is poor for open 4f shells, so it melted La in place of Pr, and only the DFT relaxation tells the two apart. There Pr is trivalent, with its 4f electrons held in the core, so their levels are left out of the gap.", "check_against_measurements": "This method missed its check: for six elements, differences between mean shifts were 0.32 V off, where 0.25 was allowed and predicting no change gives 0.44. That supports a large change's direction, and not its size. The other quantities are unchecked. No measured shift was compared for Pr. No measured shift was compared for Zr.", "limits": "There is no silicon channel, gate metal or fixed charge, and the layer was put at the interface by hand. The potentials have no explicit long-range electrostatics. PET-MAD's energies favour large dipoles more than r²SCAN's do, so it probably exaggerates differences between layers. The slab's free faces can set its gap. The melt's height is fixed by an assumed volume for each oxide, which the added thickness mostly repeats.", "note": "This is one small glass. Its step scatters from glass to glass by 0.6 to 1.2 V, depending on the layer, so only the mean of many is a prediction. A state's shares are as our DFT code divides it among the atoms, and another division would give other shares.", "caution": "Some of these results are doubtful; see the notes after them.", "zero_of_the_shifts": "The blank only adds HfO₂ to HfO₂, which should shift nothing, yet its vacuum step lies 0.26 ± 0.05 V from that of the stack with no layer, for an unknown cause. So the zero of these shifts is unsure by about that much, and those from the blank were mostly more negative than the measured ones.", "threshold_shift_of_all_cells_V": {"mean": -0.477, "standard_error": 0.066, "cells": 127, "mean_from_the_stack_with_no_layer": -0.214}, "r2SCAN": {"vacuum_step_hafnia_less_silica_eV": -0.724, "slab_gap_eV": 4.258, "highest_filled_state_shares": {"O": 0.95, "Si": 0.04, "Hf": 0.0, "Zr": 0.0, "Pr": 0.0}, "lowest_empty_state_shares": {"O": 0.39, "Si": 0.01, "Hf": 0.12, "Zr": 0.4, "Pr": 0.07}, "threshold_shift_V": -0.694, "largest_force_left_eV_per_angstrom": 0.091, "dopants": {"Pr": {"effective_coordination_number": 5.67, "oxygen_bond_angstrom": 2.438, "share_of_its_oxygens_on_Si": 0.41, "share_of_its_oxygens_on_Hf": 0.55}, "Zr": {"effective_coordination_number": 4.88, "oxygen_bond_angstrom": 2.08, "share_of_its_oxygens_on_Si": 0.63, "share_of_its_oxygens_on_Hf": 0.21}}, "Si_O_Si_bridges": 41, "oxygens_on_one_Si": 15, "O_O_bonds": 0}, "structure_from_the_learned_potentials": {"cell_angstrom": [10.5, 10.5, 29.0], "elements": "O O O O O O Si O O O O O Si Si O O Si O O Si O O Si Si O O O Si O Si Si O O O O O Si O O O Si O O Si Si Si O Si Si Si Si Si O O Si Si O O O O O Si O O Si O O O O O O O Hf O Hf Hf O Hf Hf Hf O Hf O O O O O O O Hf Hf O Hf Hf O O O O Hf O O O Hf O O O O Hf O O O O O Hf O O O Hf Hf Hf O Hf O O O Hf Hf O O O O O O O O O O Hf Hf O O O Hf O Zr O O O O Zr Pr Pr O O Pr O Pr Zr Zr O O O O O O O", "tags": "1101110100001111010000111111010101100110101000101111100111111001100000012111212122221221212121112122112121121112211121111222212211221222212111221111111111111111111111", "positions_angstrom": [[7.98, 2.547, 9.111], [6.563, 9.992, 11.388], [5.738, 10.232, 6.122], [1.873, 4.541, 13.571], [2.574, 5.677, 10.555], [4.363, 0.962, 10.623], [6.43, 6.566, 7.351], [0.502, 2.458, 13.077], [1.25, 0.537, 7.236], [0.655, 1.933, 5.115], [3.642, 8.702, 6.561], [6.142, 5.999, 8.872], [6.538, 6.074, 10.412], [3.707, 6.824, 10.394], [10.078, 1.267, 8.897], [5.286, 1.105, 13.146], [0.728, 7.141, 7.752], [2.282, 1.913, 9.261], [9.621, 7.134, 5.205], [8.644, 1.46, 8.09], [10.139, 5.967, 7.509], [3.02, 0.403, 5.443], [0.444, 4.104, 12.891], [7.21, 0.235, 15.606], [8.737, 8.716, 12.364], [8.202, 0.814, 14.473], [5.96, 1.214, 16.143], [9.837, 3.896, 16.61], [0.461, 9.756, 5.01], [7.194, 8.538, 11.892], [0.999, 1.764, 8.272], [5.044, 6.196, 11.114], [2.16, 6.698, 7.099], [0.766, 6.984, 9.399], [3.526, 9.523, 15.651], [4.944, 6.432, 6.636], [1.363, 0.512, 5.619], [7.275, 4.666, 10.446], [7.249, 3.491, 14.315], [7.773, 0.113, 7.864], [3.322, 0.637, 9.425], [8.379, 9.39, 5.693], [10.438, 4.195, 18.144], [7.14, 9.61, 6.75], [4.124, 10.233, 6.5], [3.674, 7.267, 7.271], [8.505, 3.196, 11.948], [10.28, 2.947, 6.1], [0.976, 6.018, 10.737], [10.254, 8.208, 12.708], [2.347, 9.366, 11.597], [7.611, 3.117, 10.588], [0.637, 3.417, 15.724], [0.056, 8.493, 7.156], [9.87, 8.713, 5.703], [5.726, 0.864, 11.595], [3.307, 2.428, 14.82], [0.277, 6.882, 11.912], [7.306, 7.47, 10.66], [0.49, 4.517, 11.263], [6.403, 2.182, 11.029], [9.252, 5.818, 6.153], [8.962, 2.128, 6.638], [3.161, 7.99, 11.356], [8.097, 4.256, 13.173], [9.746, 4.379, 5.509], [3.961, 7.389, 8.867], [6.796, 8.162, 7.414], [7.65, 5.815, 6.558], [4.055, 0.388, 7.994], [0.745, 3.134, 7.416], [2.356, 10.009, 10.076], [5.259, 6.737, 22.46], [8.795, 6.985, 20.325], [5.236, 0.796, 18.345], [8.795, 5.664, 18.631], [5.258, 2.853, 23.933], [7.166, 8.253, 19.812], [3.508, 4.149, 23.563], [1.898, 0.359, 18.817], [1.759, 2.853, 23.936], [7.01, 9.4, 23.561], [0.009, 0.37, 22.175], [7.008, 2.899, 21.979], [1.705, 4.264, 19.963], [5.261, 8.105, 23.931], [5.258, 0.045, 23.985], [3.392, 1.748, 18.242], [3.507, 2.898, 21.978], [1.756, 5.707, 18.433], [3.509, 9.399, 23.561], [1.773, 9.525, 20.325], [7.006, 4.149, 23.563], [10.498, 2.981, 19.898], [9.033, 2.497, 16.504], [7.139, 4.56, 18.283], [3.509, 0.371, 22.171], [8.729, 1.747, 20.342], [8.757, 6.735, 22.461], [0.012, 8.149, 21.975], [8.202, 10.166, 16.794], [5.107, 4.273, 19.786], [0.009, 9.397, 23.562], [1.789, 1.75, 20.357], [3.51, 5.622, 22.174], [8.824, 4.256, 20.13], [5.168, 1.716, 20.214], [1.758, 6.735, 22.459], [7.256, 5.597, 12.849], [0.848, 9.312, 18.014], [6.148, 7.99, 12.984], [8.759, 8.104, 23.932], [8.758, 0.046, 23.99], [6.941, 3.276, 19.86], [7.018, 1.888, 18.412], [4.621, 4.586, 15.508], [0.01, 2.897, 21.981], [8.632, 0.628, 18.536], [0.142, 8.322, 19.78], [3.443, 3.175, 19.74], [3.795, 9.813, 18.717], [5.26, 1.486, 22.46], [3.51, 8.148, 21.976], [1.758, 5.295, 23.986], [5.258, 5.295, 23.988], [2.52, 4.282, 15.587], [1.758, 1.485, 22.463], [8.76, 2.854, 23.936], [4.777, 3.917, 13.051], [5.319, 7.378, 20.214], [8.755, 5.295, 23.989], [7.007, 5.621, 22.173], [1.768, 6.951, 20.284], [7.012, 8.15, 21.975], [1.758, 8.103, 23.93], [7.011, 0.373, 22.173], [1.76, 0.044, 23.988], [3.445, 8.211, 19.869], [0.008, 4.149, 23.565], [1.742, 5.965, 16.332], [8.965, 9.485, 19.667], [3.325, 7.017, 18.266], [8.761, 1.486, 22.464], [0.006, 5.621, 22.175], [10.061, 1.591, 14.845], [3.908, 7.274, 14.091], [0.821, 9.314, 12.137], [3.112, 4.279, 17.772], [9.618, 4.666, 13.653], [5.369, 5.917, 13.769], [8.149, 7.602, 15.646], [1.565, 8.477, 15.895], [0.62, 0.174, 15.362], [9.06, 5.321, 16.466], [2.958, 2.354, 12.628], [3.179, 10.148, 12.734], [5.276, 5.699, 17.603], [5.39, 2.778, 14.66], [4.575, 9.174, 14.108], [6.512, 9.911, 18.997], [7.442, 7.214, 18.078], [0.048, 1.39, 18.542], [0.006, 6.858, 18.349], [6.304, 6.475, 15.47], [6.448, 9.392, 15.106], [10.268, 7.96, 14.296]]}, "structure_after_r2SCAN": {"cell_angstrom": [10.5, 10.5, 29.0], "elements": "O O O O O O Si O O O O O Si Si O O Si O O Si O O Si Si O O O Si O Si Si O O O O O Si O O O Si O O Si Si Si O Si Si Si Si Si O O Si Si O O O O O Si O O Si O O O O O O O Hf O Hf Hf O Hf Hf Hf O Hf O O O O O O O Hf Hf O Hf Hf O O O O Hf O O O Hf O O O O Hf O O O O O Hf O O O Hf Hf Hf O Hf O O O Hf Hf O O O O O O O O O O Hf Hf O O O Hf O Zr O O O O Zr Pr Pr O O Pr O Pr Zr Zr O O O O O O O", "tags": "1101110100001111010000111111010101100110101000101111100111111001100000012111212122221221212121112122112121121112211121111222212211221222212111221111111111111111111111", "positions_angstrom": [[7.949, 2.527, 9.041], [6.734, 10.234, 11.167], [5.738, 10.232, 6.122], [1.953, 4.722, 13.28], [2.618, 5.747, 10.526], [4.39, 1.064, 10.561], [6.43, 6.566, 7.351], [0.58, 2.631, 12.846], [1.25, 0.537, 7.236], [0.655, 1.933, 5.115], [3.642, 8.702, 6.561], [6.142, 5.999, 8.872], [6.719, 6.118, 10.428], [3.78, 6.863, 10.388], [10.078, 1.274, 8.903], [5.364, 1.189, 13.003], [0.728, 7.141, 7.752], [2.28, 1.949, 9.257], [9.621, 7.134, 5.205], [8.644, 1.46, 8.09], [10.139, 5.967, 7.509], [3.02, 0.403, 5.443], [0.504, 4.269, 12.664], [7.386, 0.563, 15.258], [8.787, 8.796, 12.244], [8.278, 1.251, 14.107], [6.134, 1.488, 15.848], [9.99, 4.245, 16.299], [0.461, 9.756, 5.01], [7.27, 8.725, 11.64], [0.999, 1.764, 8.272], [5.14, 6.271, 11.087], [2.16, 6.698, 7.099], [0.79, 7.096, 9.374], [3.791, 9.865, 15.475], [4.944, 6.432, 6.636], [1.363, 0.512, 5.619], [7.629, 4.795, 10.099], [7.24, 4.013, 14.143], [7.773, 0.113, 7.864], [3.342, 0.696, 9.391], [8.379, 9.39, 5.693], [10.655, 4.595, 17.793], [7.14, 9.61, 6.75], [4.124, 10.233, 6.5], [3.674, 7.267, 7.271], [8.492, 3.272, 11.839], [10.28, 2.947, 6.1], [1.028, 6.118, 10.66], [10.319, 8.329, 12.568], [2.408, 9.431, 11.503], [7.656, 3.247, 10.442], [0.768, 3.704, 15.42], [0.056, 8.493, 7.156], [9.87, 8.713, 5.703], [5.811, 1.048, 11.437], [3.426, 2.689, 14.703], [0.35, 6.957, 11.871], [7.349, 7.643, 10.431], [0.457, 4.627, 11.042], [6.338, 2.45, 10.901], [9.252, 5.818, 6.153], [8.962, 2.128, 6.638], [3.226, 8.051, 11.334], [8.136, 4.487, 12.902], [9.746, 4.379, 5.509], [3.961, 7.389, 8.867], [6.796, 8.162, 7.414], [7.65, 5.815, 6.558], [4.055, 0.388, 7.994], [0.745, 3.134, 7.416], [2.423, 10.021, 9.98], [5.504, 7.201, 22.068], [9.03, 7.44, 19.941], [5.472, 1.224, 17.979], [9.014, 6.075, 18.298], [5.504, 3.317, 23.541], [7.417, 8.72, 19.426], [3.754, 4.613, 23.171], [2.162, 0.777, 18.438], [2.005, 3.318, 23.544], [7.256, 9.864, 23.169], [0.254, 0.834, 21.783], [7.254, 3.364, 21.587], [1.923, 4.702, 19.611], [5.507, 8.57, 23.539], [5.504, 0.51, 23.593], [3.638, 2.175, 17.859], [3.752, 3.363, 21.586], [1.955, 6.129, 18.087], [3.754, 9.864, 23.169], [1.998, 9.965, 19.954], [7.252, 4.614, 23.171], [10.739, 3.387, 19.521], [9.191, 2.824, 16.293], [7.347, 5.025, 17.949], [3.754, 0.836, 21.779], [8.966, 2.179, 19.937], [9.002, 7.2, 22.069], [0.258, 8.614, 21.583], [8.486, 10.559, 16.378], [5.303, 4.731, 19.378], [0.255, 9.861, 23.17], [2.044, 2.187, 19.967], [3.756, 6.086, 21.782], [9.062, 4.685, 19.774], [5.413, 2.184, 19.85], [2.004, 7.2, 22.067], [7.265, 5.748, 12.27], [1.177, 9.683, 17.633], [6.176, 8.219, 12.703], [9.005, 8.569, 23.54], [9.004, 0.51, 23.598], [7.142, 3.722, 19.489], [7.218, 2.36, 18.037], [4.729, 4.938, 15.176], [0.255, 3.361, 21.589], [8.844, 1.108, 18.123], [0.377, 8.769, 19.389], [3.662, 3.607, 19.362], [4.079, 10.255, 18.43], [5.506, 1.95, 22.068], [3.756, 8.613, 21.584], [2.004, 5.759, 23.594], [5.504, 5.76, 23.596], [2.648, 4.593, 15.312], [2.004, 1.95, 22.071], [9.006, 3.319, 23.544], [4.819, 3.974, 12.768], [5.56, 7.839, 19.809], [9.001, 5.759, 23.597], [7.253, 6.086, 21.781], [1.996, 7.384, 19.89], [7.258, 8.614, 21.584], [2.004, 8.568, 23.538], [7.257, 0.838, 21.781], [2.005, 0.509, 23.596], [3.68, 8.628, 19.479], [0.253, 4.614, 23.173], [1.878, 6.301, 15.982], [9.224, 9.923, 19.216], [3.533, 7.438, 17.855], [9.006, 1.951, 22.072], [0.252, 6.086, 21.783], [10.181, 1.845, 14.616], [4.021, 7.554, 13.965], [0.859, 9.416, 11.956], [3.297, 4.682, 17.422], [9.658, 4.852, 13.397], [5.446, 6.214, 13.522], [8.361, 7.99, 15.441], [1.803, 8.748, 15.593], [0.759, 0.406, 15.003], [9.242, 5.674, 16.13], [3.006, 2.435, 12.499], [3.183, 10.29, 12.622], [5.462, 6.113, 17.216], [5.458, 3.063, 14.402], [4.757, 9.479, 13.913], [6.814, 10.377, 18.57], [7.65, 7.646, 17.715], [0.31, 1.78, 18.174], [0.215, 7.287, 17.954], [6.529, 6.77, 15.086], [6.687, 9.677, 14.794], [10.395, 8.181, 14.164]]}, "notes_on_the_results": {"known_limit": "Where our DFT code holds a lanthanide's 4f shell in the core, it uses pslibrary's PAW files with an added f projector. That projector was set by agreement with VASP, so a repeat in VASP isn't wholly independent. "}, "run_times": ["melt and quench of 2 cells with the learned potential PET-MAD, 64 runs (166 atoms): 2,256 to 5,454 s each on 4 vCPUs (AMD EPYC, Intel Xeon).", "r²SCAN relaxation in our DFT code, 128 runs (166 atoms): 138 to 1,035 s each on 16 vCPUs (AMD EPYC, Intel Xeon).", "HSE06 single point in our DFT code, 4 runs (166 atoms): 427 to 1,024 s each on 16 vCPUs (AMD EPYC, Intel Xeon)."]}